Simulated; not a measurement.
{"formula": "Co5Pt4", "space_group": "I4/mmm", "property": "electric field gradients and quadrupole couplings", "method": {"name": "r²SCAN", "program": "dft", "known_error": "These runs use the DFT code's usual PAW data, as the ground state did."}, "notes": ["The gradients are for atoms at rest. Vzz is the tensor's principal value of largest size. A coupling is the size of eQVzz/h, for the isotope's tabulated quadrupole moment Q (Stone, IAEA, INDC(NDS)-0833, 2021). A site's number counts its element's sites in the structure's order.", "Spin–orbit coupling is left out, which can move the gradients at and beside Pt. In our tests it moved some heavy elements' by next to nothing, and Bi's in Bi₂Se₃ by over half.", "We haven't compared a gradient at Pt with measurement, so the known error doesn't cover it.", "The gradients are those of the magnetic state, whose order, uneven filling of the orbitals or slight distortion can give a site a gradient or an asymmetry that the structure's symmetry forbids. Where it makes a site's atoms differ, the largest is given. An NQR line leaves out the hyperfine field of that order, which would split it.", "The remaining notes are on the crystal's structure and ground state.", "r²SCAN puts the magnetic metals Cr, Fe and Co too low in energy beside many of their compounds, so one that has been made can seem unstable, most of all where that element is among its competing phases.", "r²SCAN can give a metal moments that are too large, or that the real one lacks, and can choose the wrong order."], "caution": "Some of these results are doubtful; see the notes after them.", "structure": {"cell": {"a": 7.953, "c": 3.73}, "sites": [["Co", "2a", 0, 0, 0], ["Co", "8i", 0.3492, 0, 0], ["Pt", "8h", 0.3337, 0.3337, 0]], "relaxed_in": "r²SCAN", "starting_structure": "a calculated one from the Alexandria database"}, "values": {"sites": {"Co1": {"Vzz_1e21_V_per_m2": -6.09, "asymmetry": 0.0, "isotope": "59Co", "quadrupole_coupling_size_MHz": 61.9, "highest_NQR_line_MHz": 13.3}, "Co2": {"Vzz_1e21_V_per_m2": -2.85, "asymmetry": 0.76, "isotope": "59Co", "quadrupole_coupling_size_MHz": 28.9, "highest_NQR_line_MHz": 5.82}, "Pt": {"Vzz_1e21_V_per_m2": -7.29, "asymmetry": 0.23, "Vzz_axis": "at right angles to c"}}}, "ground_state": {"method": "r²SCAN", "program": "dft", "energy_above_hull_meV_per_atom": 61, "magnetic_order": "ferromagnetic"}, "notes_on_the_results": {"notes": ["By Löwdin's projections in the DFT code, Pt's d orbitals hold 9.05 electrons, and dxy + dx²−y² − (dxz + dyz)/2 − dz² is +0.03, with z along the axis of Vzz. These counts move charge from anions to cations, so they compare only between sites with like neighbours, and to about 0.03 electron. A positive imbalance makes Vzz more positive, but uneven p orbitals, which aren't counted, often outweigh it.", "The gradient at Pt is what is left of large parts that cancel.", "At Co1 and Co2, a coarser mesh of k-points may change the gradient by up to a quarter, or by 0.04 × 10²¹ V/m² where it is small.", "The remaining notes are on the crystal's structure and ground state.", "Another structure of this formula, one from Alexandria in space group I4/mmm too but with its atoms arranged differently, lies 39 meV per atom below the crystal."]}, "run_times": {"this_property": ["r²SCAN single point with electric field gradients (9 atoms, 3,993 k-points, spin-polarised): 69 s on 16 vCPUs (Intel Xeon).", "r²SCAN single point with electric field gradients on a coarser k-mesh as a check (9 atoms, 1,536 k-points, spin-polarised): 92 s on 4 vCPUs (Intel Xeon).", "r²SCAN single point (9 atoms, 1,029 k-points, spin-polarised): 49 s on 16 vCPUs (AMD EPYC).", "Together these used 38 vCPU-minutes."]}}